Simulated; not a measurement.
{"formula": "Cs2In2(Te4O10)(TeO3)2", "space_group": "P-1", "property": "an insulator's quasiparticle gap, as photoemission measures it", "method": {"name": "a repeat of G₀W₀, starting from the crystal as relaxed in r²SCAN", "program": "VASP 6.6.1", "settings": {"start": "r²SCAN"}, "as_run": ["G₀W₀ was repeated only on a coarser k-mesh and with the smaller bases, with no estimate of the repeat's own error. The corrections for finer meshes and for the largest basis are our DFT code's in both results, and are unchecked."], "by_quantity": ["band gap, least direct gap: G₀W₀ from r²SCAN"], "the_first_calculation_in_general": "One step of many-body perturbation theory corrects a starting functional's band edges for screened exchange and correlation. Excitons, phonons and spin–orbit coupling, which usually lower absorption edges, are left out. Started from r²SCAN it averaged 0.1 eV above 24 simple solids' measured gaps, and started from HSE06 0.3, scattering by 0.2. From r²SCAN, shallow filled d levels left gaps too narrow, by 1.4 eV in CuCl and 0.5 in ZnO, probably partly because our basis is incomplete. Our DFT code calculates the quasiparticle levels. Our own scripts extrapolate them in plane waves and k-points, interpolate the corrections onto the crystal's denser bands, and for heavy atoms may estimate spin–orbit coupling from its effect in r²SCAN."}, "caution": "Some of these results are doubtful; see the notes after them.", "structure": {"cell": {"a": 5.831, "b": 7.849, "c": 11.349, "alpha": 79.27, "beta": 89.44, "gamma": 70.03}, "sites": [["Cs", "2i", 0.1743, 0.6128, 0.3385], ["In", "1a", 0, 0, 0], ["In", "1f", 0.5, 0, 0.5], ["Te", "2i", 0.0721, 0.8276, 0.6524], ["Te", "2i", 0.2191, 0.5136, 0.9206], ["Te", "2i", 0.4856, 0.0227, 0.1655], ["O", "2i", 0.1108, 0.4708, 0.1016], ["O", "2i", 0.1683, 0.222, 0.4278], ["O", "2i", 0.1724, 0.7611, 0.9194], ["O", "2i", 0.2278, 0.5778, 0.7341], ["O", "2i", 0.2413, 0.127, 0.9025], ["O", "2i", 0.2761, 0.8928, 0.1477], ["O", "2i", 0.2884, 0.8168, 0.5296], ["O", "2i", 0.4076, 0.0775, 0.6733]], "relaxed_in": "r²SCAN", "starting_structure": "a measured one from the Crystallography Open Database"}, "values": {"band_gap_by_G₀W₀_from_r²SCAN_in_eV": 5.23, "least_direct_gap_by_G₀W₀_from_r²SCAN_in_eV": 5.26, "excess_of_the_least_direct_gap_over_the_band_gap_by_G₀W₀_from_r²SCAN_in_eV": 0.02}, "notes_on_the_results": {"notes": ["VASP repeated G₀W₀ from r²SCAN on the ground state's structure, with its own PAW files, on 2 k-points. A band edge lies off that mesh, so the two codes are taken to differ there as they do on it. VASP also repeated the runs that extrapolate the basis, up to a cutoff of 165 eV in the screening, on a coarse mesh. The corrections for finer meshes and higher cutoffs are our DFT code's.", "Band gap by G₀W₀: 5.23 eV with VASP's runs in place of those of our DFT code, against 5.24 from our DFT code alone. The least direct gap is 5.26 eV, against 5.26.", "G₀W₀ was repeated only on a coarser k-mesh and with the smaller bases, with no estimate of the repeat's own error. The corrections for finer meshes and for the largest basis are our DFT code's in both results, and are unchecked."]}, "run_times": {"this_calculation": ["VASP, G₀W₀@r²SCAN quasiparticle energies with their ground state, 2 runs (26 atoms, 2 k-points): 16 min (1,232 bands, 100 eV screening cutoff) and 20 min (1,312 bands, 105 eV screening cutoff) on 16 vCPUs.", "VASP, G₀W₀@r²SCAN quasiparticle energies with their ground state (26 atoms, 2 k-points, 2,460 bands, 165 eV screening cutoff): 36 min on 60 vCPUs (Intel Xeon).", "Together these used 45 vCPU-hours."]}}